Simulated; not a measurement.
{"formula": "LaYO3", "space_group": "Imma", "property": "pair of antisites", "of": {"defect": "La and Y on each other's sites", "charge": 0}, "method": {"name": "r²SCAN supercell, relaxed in a fixed cell", "program": "dft", "known_error": "It wasn't checked against measurement; in our tests larger cells changed it by up to 0.52 eV, and may change it by more where the two atoms aren't neighbours or leave their sites."}, "notes": ["Only the neutral defect was calculated, though in a crystal with a gap a charged one may cost less.", "The remaining notes are on the crystal's structure and ground state.", "The gap in r²SCAN is typically 20 to 30% too narrow, by our tests."], "caution": "The crystal's structure or ground state is in some doubt; see the notes after the results.", "values": {"energy_to_exchange_two_nearby_atoms_eV": null}, "structure": {"cell": {"a": 6.009, "b": 8.673, "c": 5.939}, "sites": [["La", "4e", 0, 0.25, 0.47], ["Y", "4a", 0, 0, 0], ["O", "4e", 0, 0.25, 0.8606], ["O", "8g", 0.25, 0.0808, 0.25]], "relaxed_in": "r²SCAN", "starting_structure": "a calculated one from the Alexandria database"}, "ground_state": {"method": "r²SCAN", "program": "dft", "energy_above_hull_meV_per_atom": 53, "magnetic_order": "none"}, "notes_on_the_results": {"notes": ["Its energy isn't settled. The crystal itself has a lower form, into which the defect lets it relax. With both atoms back on their own sites, the supercell of 60 atoms relaxes to 8 meV per atom under the crystal, or 0.47 eV in all. There O has moved furthest, by 0.32 Å, and to within 0.1 Å the space group is C2/c. In a supercell of 60 atoms that repeats every 10.4 Å, the calculation gave 1.20 eV for the exchange of La–Y (3.71 Å). The swap is set against the supercell relaxed without it, which lies 0.47 eV under the undistorted crystal. A lone swap's energy in this crystal may be very different, so nothing here counts as a value. A learned potential (PET-OMat) finds the crystal itself ready to distort, as DFT does, so DFT started from the undistorted crystal. Other minima weren't looked for, and one may be lower.", "The remaining notes are on the crystal's structure and ground state.", "Another structure of this formula, one from the Materials Project in space group Pnma, lies 37 meV per atom below the crystal."]}, "run_times": {"this_property": ["The learned potential PET-OMat, relaxations of a supercell with an antisite pair (60 atoms, 3 defect positions): 42 s on 16 vCPUs (AMD EPYC).", "r²SCAN relaxation in a fixed cell, 4 runs (60 atoms, 6 k-points): from 30 s (5 steps) to 69 s (9 steps) on 16 vCPUs (Intel Xeon), summing to 2.8 min.", "r²SCAN single point, 8 runs (60 atoms): from 11 s (6 k-points, spin-polarised) to 65 s (3×3×3 k-mesh) on 16 vCPUs, summing to 4.2 min.", "r²SCAN single point, 2 runs (10 atoms): 7 s (36 k-points) and 17 s (162 k-points) on 4 vCPUs (Intel Xeon).", "Together these used 2.1 vCPU-hours.", "Its runs, timed or not, include those on the perfect crystal."]}}